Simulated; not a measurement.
{"formula": "TiFe4Al3", "space_group": "P4/mmm", "property": "Bader charges", "method": {"name": "r²SCAN, with Bader's analysis of the density", "program": "our DFT code", "known_error": "In our tests on over 100 crystals, our DFT code's and VASP's mean charges of an element differed by 0.01 e in the median, and by about 0.3 e at most, in perchlorates, where our DFT code's match a calculation with all the electrons."}, "notes": ["Sites are numbered by element in the order of the structure's list, and are given only where an element's atoms differ by 0.05 e or more.", "A Bader charge is not an oxidation state: in a salt it's usually smaller, and in an alloy it also counts how the atoms share the space.", "Our own script averages the atoms' charges, and gives any maximum of the density on a bond between two like atoms of a non-metal or metalloid to those atoms.", "Electrons between the atoms, as in an electride, count as an atom's unless the density has a maximum there.", "The remaining notes are on the crystal's structure and ground state.", "r²SCAN puts the magnetic metals Cr, Fe and Co too low in energy beside many of their compounds, so one that has been made can seem unstable, most of all where that element is among its competing phases.", "r²SCAN can give a metal moments that are too large, or that the real one lacks, and can choose the wrong order."], "caution": "The crystal's structure or ground state is in some doubt; see the notes after the results.", "structure": {"cell": {"a": 2.972, "c": 11.157}, "sites": [["Ti", "1a", 0, 0, 0], ["Fe", "2h", 0.5, 0.5, 0.13], ["Fe", "2h", 0.5, 0.5, 0.3832], ["Al", "1b", 0, 0, 0.5], ["Al", "2g", 0, 0, 0.2498]], "relaxed_in": "r²SCAN", "starting_structure": "a calculated one from the Alexandria database"}, "values": {"mean_charges_e": {"Ti": 1.34, "Fe": -1.56, "Al": 1.64}, "charges_of_unlike_sites_e": {"Al1": 1.73, "Al2": 1.59}, "mean_basin_volumes_Å3": {"Ti": 9.3, "Fe": 17.4, "Al": 6.6}}, "ground_state": {"method": "r²SCAN", "program": "our DFT code", "energy_above_hull_meV_per_atom": 93, "magnetic_order": "antiferromagnetic"}, "notes_on_the_results": {"notes": ["The remaining notes are on the crystal's structure and ground state.", "In its magnetic order, a distortion strains the crystal by up to 0.2%, which is averaged out in the structure that is given."]}, "run_times": {"this_property": ["Our DFT code, r²SCAN single point with Bader charges (16 atoms, 576 k-points, spin-polarised): 87 s on 16 vCPUs (AMD EPYC)."]}}